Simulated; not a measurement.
{"formula": "Cu2AgAu", "space_group": "Cm", "property": "plasma frequency and Fermi velocity", "method": {"name": "r²SCAN", "program": "The DFT code and BoltzTraP2 26.3.1", "known_error": "In our tests on 28 metals, its plasma frequencies missed the measured ones by 13% in the median and were mostly too high, most of all in the magnets Fe and FeSn, at 1.7 and 2.6 times the measured."}, "notes": ["BoltzTraP2 interpolated the bands from 7408 irreducible k-points. The sums over the Fermi surface are at 300 K, without spin–orbit coupling. The plasma frequency is Drude's, unscreened. All electrons are taken to have one mean free path λ, which isn't calculated. Correlations that make electrons heavier are left out."], "values": {"plasma_frequency_eV": 8.07, "rms_fermi_velocity_1e5_m_per_s": 11.1, "resistivity_times_mean_free_path_1e-16_ohm_m2": 8.61, "lowest_plasma_frequency_eV": 7.97, "highest_plasma_frequency_eV": 8.19, "resistivity_times_mean_free_path_along_best_axis_1e-16_ohm_m2": 8.06, "resistivity_times_mean_free_path_along_worst_axis_1e-16_ohm_m2": 9.23}, "structure": {"cell": {"a": 9.453, "b": 2.812, "c": 4.559, "beta": 107.63}, "sites": [["Cu", "2a", 0, 0, 0], ["Cu", "2a", 0.2821, 0, 0.7096], ["Ag", "2a", 0.5277, 0, 0.5191], ["Au", "2a", 0.7517, 0, 0.1878]], "relaxed_in": "r²SCAN", "starting_structure": "a calculated one from the Alexandria database"}, "ground_state": {"method": "r²SCAN", "program": "dft", "energy_above_hull_meV_per_atom": 67, "magnetic_order": "none"}, "notes_on_the_results": {"notes": ["The plasma frequency is 8.19 eV at 8° from [10−1], 8.04 along b and 7.97 at 30° from the normal to the ab plane, with a root mean square of 8.07. On their own k-mesh, these sums have 0.29 states per eV and atom at the Fermi level.", "The resistivity times λ is 8.06 × 10⁻¹⁶ Ω m² along b, 8.63 at 8° from [10−1] and 9.23 at 30° from the normal to the ab plane, with a harmonic mean of 8.61."]}, "run_times": {"this_property": ["r²SCAN single point with band energies, 4 runs (4 atoms, 864 k-points): from 25 s (bands at 348 k-points) to 34 s (bands at 320 k-points) on 4 vCPUs, summing to 1.9 min.", "r²SCAN single point with band energies, 8 runs (4 atoms, 864 k-points): from 11 s (bands at 914 k-points) to 16 s (bands at 1,482 k-points) on 16 vCPUs (AMD EPYC), summing to 1.8 min.", "BoltzTraP2, band interpolation and Boltzmann transport, 3 runs (4 atoms, 4 bands): from 12 s (914 irreducible k-points) to 31 s (2,576 irreducible k-points) on 4 vCPUs (Intel Xeon), summing to 56 s.", "BoltzTraP2, band interpolation and Boltzmann transport (4 atoms, 4 bands, 7,408 irreducible k-points): 2.3 min on 32 vCPUs (Intel Xeon).", "Together these used 1.9 vCPU-hours."]}}